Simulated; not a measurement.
{"formula": "NaNO2", "space_group": "Imm2", "property": "the electronic and static permittivities, Born charges and optical vibrations at Γ", "method": {"name": "the dielectric response, starting from the crystal as relaxed in HSE06", "program": "our DFT code", "run_in": "HSE06", "as_run": ["Our DFT code calculated the response to a field and the vibrations at Γ by perturbation theory in HSE06, for the relaxed crystal."], "by_quantity": ["birefringence: HSE06, of the electrons alone, at long wavelengths; in size", "refractive index: HSE06, of the electrons alone, at long wavelengths"], "in_general": "Perturbation theory gives the electronic permittivity and, except in most magnets, the Born charges. Where it can't take the ground state's functional, another stands in. Harmonic vibrations give the ions' part. Against measurements, r²SCAN's electronic permittivity was typically 5% off (HSE06's 2%), at worst 31% high or 66% low, and the top frequency 3%. Across 120 crystals, r²SCAN's static permittivity was typically 4% off below 20, and 21% above. Our DFT code gives the electrons' response and force constants. A repeat uses VASP. Our own scripts take slopes where runs give only forces or Berry phases, impose symmetry and sum rules, find the modes, and apply Gonze and Lee's formulas."}, "notes": ["Our DFT code calculated the response to a field and the vibrations at Γ by perturbation theory in HSE06, for the relaxed crystal."], "values": {"electronic_permittivity": 2.08, "static_permittivity": 5.0, "refractive_index": 1.442, "birefringence": 0.263, "lowest_optical_vibration_at_Γ_in_cm⁻¹": 123, "highest_vibration_at_Γ_without_the_longitudinal_shift_in_cm⁻¹": 1428, "highest_vibration_at_Γ_with_the_longitudinal_shift_in_cm⁻¹": 1475}, "structure": {"cell": {"a": 3.595, "b": 5.401, "c": 5.567}, "sites": [["Na", "2a", 0, 0, 0], ["N", "2a", 0, 0, 0.4641], ["O", "4d", 0, 0.1939, 0.5845]], "relaxed_in": "HSE06", "starting_structure": "a measured one from the Crystallography Open Database"}, "notes_on_the_results": {"notes": ["Electronic permittivity ε∞, with the ions held: 1.75 along a, 2.52 along b and 1.96 along c, with a mean of 2.08. Well below the gap and above the vibrations, the mean gives a refractive index of 1.442, and the birefringence is 0.263.", "Born charges in e, as means over directions: Na +1.12, N +0.94 (principal values −0.11, +0.22 and +2.72), O −1.03 (principal values −2.12, −0.51 and −0.47). For a shift and a field along c they are +1.09, +0.22 and −0.65.", "Static permittivity, with the ions free and the cell held: 4.70 along a, 6.56 along b and 3.82 along c, with a mean of 5.03. Of the 2.95 that the ions add to the mean, 0.93 comes from the vibration at 143 cm⁻¹ (kinetic energy 65% Na, 21% N and 14% O), 0.62 from that at 163 cm⁻¹ (50% O, 34% Na and 16% N) and 0.61 from that at 198 cm⁻¹ (67% Na and 24% O). The polar vibrations' mean frequency, weighted by what each adds and taken over inverse squares, is 171 cm⁻¹.", "Optical vibrations at Γ, without the longitudinal shift, in cm⁻¹: 123, 143*, 163*, 184*, 198*, 259*, 860*, 1335*, 1428*. Those marked * are infrared-active. The lowest one's kinetic energy is 100% O, and the highest one's 51% N and 49% O. With the field that a long polar wave brings, the highest frequency in any direction is 1475 cm⁻¹, and that vibration's kinetic energy is 61% N and 39% O."]}, "run_times": {"this_calculation": ["Our DFT code, HSE06 DFPT Γ-point phonons with their ground state (4 atoms, 192 k-points): 4.2 min on 16 vCPUs (AMD EPYC).", "Our DFT code, HSE06 single point (4 atoms, 45 k-points): 3 s on 16 vCPUs (AMD EPYC).", "Our DFT code, HSE06 DFPT permittivity and Born charges with their ground state (4 atoms, 45 k-points, 160-point k-mesh for the field's response in a reduced basis, 4×4×4 k-mesh for the exact exchange in that response): 13 min on 32 vCPUs (AMD EPYC).", "Together these used 8.2 vCPU-hours."]}}